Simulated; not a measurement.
{"formula": "KNbO3", "space_group": "R3m", "property": "Seebeck coefficient against doping and temperature", "of": {"carriers": "electrons"}, "method": {"name": "Boltzmann equation at a constant relaxation time, on HSE06's bands with spin–orbit coupling, as our own script fitted them to its levels and r²SCAN's", "program": "The DFT code and BoltzTraP2 26.3.1", "known_error": "In our only tests with gaps over 1 eV in r²SCAN, on three oxides and TiCoSb, whose gaps reach 2.2 eV, it fell short of all 14 measured coefficients, typically by a third."}, "notes": ["BoltzTraP2 interpolated the bands from 313 k-points that symmetry leaves distinct, and misses further points near the edges by about 2 meV.", "Each mass is that of one parabolic band with as many electrons and the same conductivity or Seebeck coefficient.", "The values without an axis are for grains of all orientations side by side.", "While one sign of carrier conducts, the coefficient depends on how the relaxation time changes with energy, and not on its length. The second set of values has scattering in proportion to the density of states, which in doped crystals missed measurements by more, nearly always falling short, and sometimes had the wrong sign.", "Doping only moves the Fermi level in the static crystal's bands, which is crude at 10²¹ per cm³. Phonon drag and polarons are left out, and whether the crystal can be so doped or so heated isn't calculated.", "The remaining notes are on the crystal's structure and ground state.", "The gap in r²SCAN is typically 20 to 30% too narrow, by our tests."], "values": {"net_doping_per_cm3": [1e+18, 1e+19, 1e+20, 1e+21], "seebeck_coefficient_microvolt_per_K": {"300 K": [-577, -380, -201, -85], "600 K": [-701, -503, -310, -145], "900 K": [-764, -565, -369, -185]}, "seebeck_coefficient_with_scattering_by_density_of_states_microvolt_per_K": {"300 K": [-503, -307, -133, -41], "600 K": [-613, -416, -227, -96], "900 K": [-688, -490, -298, -142]}, "seebeck_coefficient_by_axis_microvolt_per_K": {"a": {"300 K": [-586, -389, -207, -86], "600 K": [-705, -507, -314, -146], "900 K": [-766, -568, -372, -186]}, "c": {"300 K": [-564, -368, -191, -85], "600 K": [-693, -496, -304, -144], "900 K": [-759, -561, -365, -183]}}, "conductivity_over_relaxation_time_1e18_per_ohm_m_s": {"300 K": [0.025, 0.26, 2.6, 28], "600 K": [0.027, 0.27, 2.7, 28], "900 K": [0.028, 0.28, 2.8, 28]}, "conductivity_over_relaxation_time_by_axis_1e18_per_ohm_m_s": {"a": {"300 K": [0.022, 0.22, 2.3, 27], "600 K": [0.025, 0.25, 2.5, 27], "900 K": [0.026, 0.26, 2.6, 27]}, "c": {"300 K": [0.032, 0.32, 3.1, 31], "600 K": [0.031, 0.31, 3.1, 31], "900 K": [0.031, 0.31, 3.1, 31]}}, "fermi_level_above_the_conduction_band_bottom_eV": {"300 K": [-0.1, -0.04, 0.03, 0.17], "600 K": [-0.27, -0.15, -0.02, 0.15], "900 K": [-0.46, -0.28, -0.1, 0.12]}, "conductivity_mass_in_electron_masses": {"300 K": [1.1, 1.1, 1.1, 1.0], "600 K": [1.0, 1.0, 1.0, 1.0], "900 K": [1.0, 1.0, 1.0, 1.0]}, "seebeck_mass_in_electron_masses": {"300 K": [1.9, 1.9, 2.1, 3.0], "600 K": [2.5, 2.5, 2.6, 2.9], "900 K": [2.7, 2.7, 2.7, 2.8]}, "highest_power_factor_over_relaxation_time_1e10_W_per_m_K2_s": {"300 K": 20, "600 K": 59, "900 K": 97}, "doping_at_that_power_factor_per_cm3": {"300 K": 1e+21, "600 K": 1e+21, "900 K": 1e+21}, "seebeck_coefficient_at_that_power_factor_microvolt_per_K": {"300 K": -85, "600 K": -145, "900 K": -185}, "with_a_coefficient_of_at_least_100_microvolt_per_K": {"highest_power_factor_over_relaxation_time_1e10_W_per_m_K2_s": {"300 K": 18}, "doping_at_that_power_factor_per_cm3": {"300 K": 7e+20}, "seebeck_coefficient_at_that_power_factor_microvolt_per_K": {"300 K": -101}}, "gap_of_these_bands_eV": 3.65}, "structure": {"cell": {"a": 5.68, "c": 6.985}, "sites": [["K", "3a", 0, 0, 0], ["Nb", "3a", 0, 0, 0.4877], ["O", "9b", 0.1656, 0.8344, 0.3499]], "relaxed_in": "r²SCAN", "starting_structure": "a calculated one from the Materials Project"}, "ground_state": {"method": "r²SCAN", "program": "dft", "energy_above_hull_meV_per_atom": 0, "magnetic_order": "none"}, "notes_on_the_results": {"notes": ["The bands are r²SCAN's, corrected by a fit to HSE06's own levels at 64 k-points. Near the edges the fit misses a point that is left out of it by about 2 meV, on average.", "The bands have a gap of 3.65 eV, against a gap of 2.71 eV in r²SCAN with spin–orbit coupling.", "Within 0.3 eV of their bottom, the conduction bands have minima at Γ (one valley), at Γ (one valley, 0.04 eV higher) and at Γ (one valley, 0.29 eV higher).", "The highest power factor is sought among the dopings of 10¹⁷ to 10²¹ per cm³ that give the coefficient the carriers' own sign, and leave the Fermi level within 0.5 eV of the gap. At 300, 600 and 900 K it is still rising at one of those limits. At 300 K its coefficient is under 100 μV/K in size, so the carriers' own conduction of heat would leave a poor thermoelectric."]}, "run_times": {"this_property": ["r²SCAN+SOC single point with band energies, 4 runs (5 atoms, 128 k-points): from 11 s (bands at 3 k-points) to 26 s (bands at 85 k-points) on 4 vCPUs (Intel Xeon), summing to 62 s.", "r²SCAN+SOC single point with band energies (5 atoms, 128 k-points, bands at 276 k-points): 10 s on 16 vCPUs (AMD EPYC).", "Gaussian-process model of a hybrid's correction to the bands, 3 runs: 1 to 2 s each on 4 vCPUs, summing to 4 s.", "HSE06+SOC single point with band energies, 2 runs (5 atoms, 108 k-points, light settings): 34 s (bands at 20 k-points) and 45 s (bands at 28 k-points) on 16 vCPUs (AMD EPYC).", "BoltzTraP2, band interpolation and Boltzmann transport (5 atoms, 12 bands, 313 irreducible k-points): 10 s on 4 vCPUs (Intel Xeon).", "BoltzTraP2, band interpolation and search for valleys (5 atoms, 12 bands, 313 irreducible k-points): 6 s on 4 vCPUs (Intel Xeon).", "Together these used 29 vCPU-minutes."]}}